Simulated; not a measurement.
{"film": "amorphous InGaZnO₄", "guest": "Y", "method": "Plane-wave PAW DFT in our DFT code, at Γ, in fixed periodic cells with one added atom of the guest. Many starts were proposed by a learned potential, and r²SCAN found every structure here, with a cutoff of 330 eV, coarse grids and a held total spin. Energies are single points at those structures, with a free spin and the program's search for lower electronic states, in r²SCAN, r²SCAN+rVV10 and PBEsol at 570 eV, and in HSE06 and DD-PBE0 at 510 eV. (The cutoffs are smooth, and the program's warnings quote their upper ends, 10% higher.) Another method may prefer another site, spin or path than r²SCAN's. DD-PBE0 is PBE0 with 1/ε∞ of exact exchange, here 0.25. A full shell with a wide gap was tested for a magnetic state only in r²SCAN. There is no spin–orbit coupling, and no thermal or zero-point term. A cell's highest filled and lowest empty Kohn–Sham levels are given where they lie at the guest, shifted for its images, which can put them outside the gap.", "cells": "The film is modelled by 6 periodic cells, with no surface, which were chosen from 8 for a low energy and a wide gap. First the learned potential PET-MAD-S 1.6 quenched them from the melt at a median rate of about 60 K/ps, with springs to keep hot anions from pairing. r²SCAN, in an earlier build of our DFT code, then aged each by keeping whichever of over 100 local disturbances lowered it, and r²SCAN+rVV10 relaxed it to zero stress. This record uses 3 of them.", "check_against_measurements": "We found no measured energy of solution or charge level to check these against. Ten ions' bonds in silica, two silicate glasses and As₂Se₃ were a mean of 3.7% from those in X-ray absorption, and mostly too long, which missed our mark of 3%. The measured ions have compensating charges nearby, which these lack, and six are in a glass of another composition.", "known_errors": "Cells scatter by a median 0.14 eV, and in 10 trials another seed's first search moved the stablest energy by a mean of 0.15 eV (each about 6% of a typical one), and at worst by 0.65 eV. In cells four times as large, 9 energies at charge +1 moved by a mean of 0.02 eV (about 1%), 16 at +2 by 0.10 eV (2%), and 10 at higher charges by 0.25 eV (5%), and at worst by 0.53 eV. About a tenth of charged sites have a potential that is centred away from the guest, and can be further off. VASP's r²SCAN, at the same structures, differed from 21 energies of solution by a mean of 0.04 eV (1.5%). A search twice as hard found a site over 0.1 eV lower for 16 of 81 charges, and ended that much higher for 3. Real films have rarer and deeper sites, and other defects, than a few small cells do, and their density may differ.", "film_alone": {"atoms_in_a_cell": {"Ga": 15, "In": 15, "O": 60, "Zn": 15}, "density_g_per_cm3": 6.12, "r²SCAN_permittivity_at_Γ_as_a_median_of_three_cells": {"static": 12.6, "optical": 3.97}, "gap_at_Γ_eV": {"r²SCAN": 1.51, "r²SCAN+rVV10": 1.47, "PBEsol": 0.96, "HSE06": 2.66, "DD-PBE0": 3.38}}, "definitions": "An energy of solution is that of moving one atom from its own crystal (hcp Y, relaxed in each semilocal method on a dense mesh), or from the vacuum, to the lowest site found in a cell. Any electrons go to or from the middle of that method's gap. A real contact sets another Fermi level, and each eV higher adds the charge × 1 eV, so a negative energy needn't mean that the metal dissolves. A charge is the whole cell's, and needn't be the guest's oxidation state. Its images are corrected by Kumagai and Oba's scheme. Charges from 0 to +3 were tried. A learned potential relaxed over 100 starts in a cell, in its voids and its bonds, and at each charge r²SCAN relaxed the lowest few and some others. In cell 1 r²SCAN also started from low sites found there for Pb, In and Ir. In cell 2 r²SCAN also started from low sites found there for Rh, Tl and Pb. In cell 3 r²SCAN also started from low sites found there for Rh, Tl and Sc. The guest replaces no atom, so a slow reaction with the film could end lower. A charge has values only if r²SCAN leaves no loose electron, hole or spin in the film in at least half of the cells, though the film's own bonds may take up or give a pair of electrons. A level under 0 or over the gap lies in a band. Two of the film's atoms count as bonded up to 0.33 Å over their covalent radii's sum, unless both are Si, Ge, B or P and they share two or more N, O or C neighbours. A bond is listed as broken or made only if their distance also changes by over 0.5 Å, and a metal's contacts with metals, Si or Ge aren't listed.", "stablest_charge_at_mid-gap": {"r²SCAN": "+3", "r²SCAN+rVV10": "+3", "PBEsol": "+3", "HSE06": "+3", "DD-PBE0": "+3"}, "its_mean_energy_of_solution_eV": {"from_its_crystal": {"r²SCAN": -8.83, "r²SCAN+rVV10": -9.13, "PBEsol": -8.68}, "from_the_free_atom": {"r²SCAN": -12.94, "r²SCAN+rVV10": -13.47, "PBEsol": -13.29, "HSE06": -13.4, "DD-PBE0": -13.53}}, "references'_moments_μB": {"the_free_atom": 1.0, "an_atom_of_its_crystal": {"r²SCAN": 0.7, "r²SCAN+rVV10": 0.6, "PBEsol": 0.0}}, "methods_agree_on": {"the_sign_from_its_crystal": true, "the_sign_from_the_free_atom": true}, "by_charge": {"+3": {"mean_from_its_crystal_eV": {"r²SCAN": -8.83, "r²SCAN+rVV10": -9.13, "PBEsol": -8.68}, "mean_from_the_free_atom_eV": {"r²SCAN": -12.94, "r²SCAN+rVV10": -13.47, "PBEsol": -13.29, "HSE06": -13.4, "DD-PBE0": -13.53}, "r²SCAN_lowest_sites": {"cell 1": {"from_its_crystal_eV": -8.16, "charge_correction_in_that_eV": 1.06, "film's_bonds_changed": {"broken": {"Ga–O": 3, "In–O": 6, "Zn–O": 6}, "made": {"Ga–O": 2, "In–O": 6, "Zn–O": 5}}, "neighbours_Å": "O 2.13, O 2.27, O 2.31, O 2.53, O 2.61, O 2.61, O 2.92, O 2.93", "guest's_Bader_charge_e": 2.3, "cell's_moment_μB": 0, "atoms_within_3.6_Å_of_the_guest_xyz": "O 1.75 -0.45 1.13; O -1.25 1.80 -0.57; O -2.02 0.05 1.11; O 1.14 -1.80 -1.37; O 1.40 1.15 -1.87; O -0.83 -2.14 1.24; O -2.55 -0.84 -1.13; O 1.56 2.41 0.56; Ga -2.91 0.96 -0.38; Ga -2.57 -1.88 0.50; Zn 2.49 1.20 1.85; In 2.77 -2.06 0.28; Zn -2.02 0.61 2.91"}, "cell 2": {"from_its_crystal_eV": -10.08, "charge_correction_in_that_eV": 0.73, "film's_bonds_changed": {"broken": {"Ga–O": 8, "In–O": 10, "Zn–O": 12}, "made": {"Ga–O": 7, "In–O": 13, "Zn–O": 10}}, "neighbours_Å": "O 2.21, O 2.29, O 2.32, O 2.33, O 2.45, O 2.47, O 2.51", "guest's_Bader_charge_e": 2.29, "cell's_moment_μB": 0, "atoms_within_3.6_Å_of_the_guest_xyz": "O 0.17 -1.35 1.74; O -0.64 -1.26 -1.80; O -1.54 1.28 1.17; O 1.41 0.89 -1.62; O 1.00 1.54 1.62; O 1.77 -1.62 -0.58; O -1.03 1.51 -1.73; Ga 0.34 -0.03 -3.04; Zn 1.55 -0.12 2.81; Zn 1.71 -2.62 1.10; O -2.94 -1.56 -0.07; Ga -0.57 2.20 2.57; Ga -1.04 -1.24 3.09; In 0.76 2.92 -1.79; In -2.29 2.66 -0.37; Ga -2.20 -2.30 -1.57; In 3.12 -0.37 -1.75"}, "cell 3": {"from_its_crystal_eV": -8.24, "charge_correction_in_that_eV": 1.0, "film's_bonds_changed": {"broken": {"Ga–O": 4, "In–O": 3, "Zn–O": 9}, "made": {"Ga–O": 2, "In–O": 3, "Zn–O": 7}}, "neighbours_Å": "O 2.15, O 2.20, O 2.21, O 2.45, O 2.45, O 2.61", "guest's_Bader_charge_e": 2.26, "cell's_moment_μB": 0, "atoms_within_3.6_Å_of_the_guest_xyz": "O -1.44 -1.45 -0.66; O 0.42 0.06 2.16; O 1.54 1.56 -0.32; O -2.01 0.85 1.11; O 1.48 -1.95 -0.12; O -1.45 1.56 -1.51; Zn 0.06 -2.55 -1.41; Ga -2.09 2.40 0.01; O -0.66 3.08 1.04; In -3.07 -1.02 0.76; O 0.53 -1.52 -2.95; In -0.64 1.84 2.76; Ga 0.93 3.26 0.17; Ga 3.23 1.16 0.20; O 3.25 -0.30 1.26"}}}}, "charges_with_no_value": {"0": "In r²SCAN an electron lies in the film, away from the guest, in most or all of the cells.", "+1": "In r²SCAN an electron lies in the film, away from the guest, in most or all of the cells.", "+2": "In r²SCAN an electron lies in the film, away from the guest, in most or all of the cells."}, "run_times": ["the guest's starting places, by geometry alone, 3 runs: 7 s each on 4 vCPUs (AMD EPYC).", "relaxations with a learned potential, and not DFT, 24 runs (106 atoms): 5 to 26 s each on one shared H100.", "relaxations at each charge, in r²SCAN at the searches' cutoff, in our DFT code, 3 runs (106 atoms): 67 to 73 s each on one H200.", "relaxations at each charge, in r²SCAN at the searches' cutoff, in our DFT code, 6 runs (106 atoms): 2 to 224 s each on 4 vCPUs (AMD EPYC 9755, Intel Xeon).", "single points in r²SCAN, then r²SCAN+rVV10, then PBEsol, with the search for lower states, in our DFT code, 6 runs (105 to 106 atoms): 70 to 387 s each on 8 vCPUs (AMD EPYC, AMD EPYC 9755, Intel Xeon).", "single points in HSE06, then DD-PBE0, with the search for lower states, in our DFT code, 3 runs (105 atoms): 19 to 26 s each on one H200.", "relaxations of the film with the guest taken out, in r²SCAN at the searches' cutoff, in our DFT code, 4 runs (105 atoms): 115 to 538 s each on 4 vCPUs (AMD EPYC 9755, Intel Xeon).", "single points in r²SCAN, with the search for lower states, in our DFT code, 4 runs (105 atoms): 39 to 143 s each on 8 vCPUs (AMD EPYC, AMD EPYC 9755, Intel Xeon).", "single points in HSE06, then DD-PBE0, with the search for lower states, in our DFT code, 2 runs (106 atoms): 17 to 37 s each on one H100.", "single points in HSE06, then DD-PBE0, with the search for lower states, in our DFT code (106 atoms): 578 s on 16 vCPUs (Intel Xeon).", "the free atom in r²SCAN, in our DFT code (1 atoms): 145 s on 8 vCPUs (AMD EPYC).", "the free atom in r²SCAN+rVV10, in our DFT code (1 atoms): 207 s on 8 vCPUs (AMD EPYC).", "the free atom in PBEsol, in our DFT code (1 atoms): 84 s on 8 vCPUs (AMD EPYC).", "the free atom in HSE06, in our DFT code (1 atoms): 171 s on 8 vCPUs (AMD EPYC).", "the free atom in DD-PBE0, in our DFT code (1 atoms): 165 s on 8 vCPUs (AMD EPYC).", "the guest's own crystal, relaxed in r²SCAN, in our DFT code (2 atoms): 64 s on 8 vCPUs (AMD EPYC).", "the guest's own crystal, relaxed in r²SCAN+rVV10, in our DFT code (2 atoms): 63 s on 8 vCPUs (AMD EPYC).", "the guest's own crystal, relaxed in PBEsol, in our DFT code (2 atoms): 26 s on 8 vCPUs (AMD EPYC)."]}